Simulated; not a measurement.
{"title": "The resistivity that dilute Ag adds to Al", "method": "Plane-wave PAW DFT in our DFT code, at 570 eV with a Fermi–Dirac smearing of 0.1 eV. In a small cell of 64 sites, r²SCAN relaxed each defect from one or more shaken starts with no symmetry, and the lowest end was searched for lower electronic and magnetic states in each functional but LAK, which is run without spin, and only where r²SCAN finds no moment. A moment that gains under 0.01 eV is dropped. That form, and up to two within 0.2 eV of it, were then relaxed with their symmetry held in a large cell of 216 sites at the crystal's own lattice, which chose between them. The resistivity is that of a lone defect in the infinite metal, to all orders in the large cell's self-consistent potential (on 4×4×4 k-points), and is averaged over its equivalent sites and orientations. One at.% is one defect for each 100 of the crystal's atoms. PBEsol, RPBE and LAK take the same structure, scaled to their own volume of the crystal. It's the cold, dilute limit, with no phonons, clusters or Kondo effect, and with no spin–orbit coupling unless that is named.", "our tests": "In our r²SCAN tests on about ten symmetric defects in six good metals, a denser mesh or a smearing of 0.04 eV changed the resistivity by at most 2%, and a cell of half the size by at most 4% (or 5% for one very weak scatterer). On 28 impurities' places, about twice as many fresh starts of the same kinds found nothing lower by more than about 0.01 eV, but other kinds of start often did. The functionals' spread is no bound on the error. Where H, B, C, N, O, F, P, S, Cl or Ar stands for a host atom, it was also searched from farther off that site. That found a lower form or pair at about one site in five, as their records say. Other guests had that search only in a few roomy hosts. About 600 of the searched sites also had a wider search in VASP, which led to a still lower form or pair at about 4% of them, so some of the rest probably have one too.", "lab check": "This method passed its lab check on elemental metals. The main method differed from the measured residual resistivities of 67 solutes and vacancies, in 12 elemental metals, by 30% on average, where our limit for passing is 35%. The 6 vacancies were off by a factor of 1.6 on average (5 too high), and the 12 solutes in cobalt by a factor of 1.6 on average (11 too low). The worst was a magnetic solute, too low by a factor of 4.9 in r²SCAN, but within a quarter in three other functionals. The main method differed from 6 less certain values, among them Ru's only two, by a factor of 2.3 on average. We found no measurement for Rh, Ir or a compound.", "host": {"formula": "Al", "structure": "fcc", "space group": "Fm-3m (225)", "a, b and c in r²SCAN, Å": [3.995, 3.995, 3.995]}, "defects": [{"defect": "Ag on the Al site", "the added resistivity in the dilute limit, in µΩ·cm per at.%, as a mean over directions": {"r²SCAN": 1.3, "PBEsol": 1.14, "RPBE": 1.07, "LAK": 1.26}, "the methods' range, as % of their mean": 19, "that resistivity from the small cell, in r²SCAN": {"relaxed": 1.3, "with the host's atoms left on their sites": 1.25}, "the relaxed defect, in r²SCAN": {"nearest atoms' distances from it, Å (and those of their sites in the perfect crystal)": ["12 Al at 2.84 (2.83)"], "largest move of a host atom, Å": 0.02, "swelling of the crystal at a fixed number of sites, Å³, from the stress": 1.9}, "search": {"starts": 1}}], "series": ["The resistivity of Ag in place of an atom in conductors for wiring", "The resistivity of foreign atoms on the Al site of Al"], "structures, in r²SCAN": {"crystal": {"primitive vectors, Å": [[0.0, 1.9977, 1.9977], [1.9977, 0.0, 1.9977], [1.9977, 1.9977, 0.0]], "atoms, Å": ["Al 0 0 0"], "supercell, in primitive vectors": [[6, 0, 0], [0, 6, 0], [0, 0, 6]]}, "Ag on the Al site": {"place in the crystal, Å": [0.0, 0.0, 0.0], "nearest atoms, from there": ["Ag 0 0 0", "Al 2.01 2.01 0", "Al -2.01 -2.01 0", "Al 2.01 0 2.01", "Al 0 -2.01 2.01", "Al -2.01 0 -2.01", "Al 0 2.01 -2.01", "Al 0 2.01 2.01", "Al -2.01 0 2.01", "Al -2.01 2.01 0", "Al 0 -2.01 -2.01", "Al 2.01 0 -2.01", "Al 2.01 -2.01 0", "Al 0 0 4.005", "Al 0 4.005 0", "Al -4.005 0 0", "Al 4.005 0 0", "Al 0 -4.005 0", "Al 0 0 -4.005"]}}, "run_times": ["r²SCAN relaxation of the perfect crystal in our DFT code (1 atoms): 3 s on 8 vCPUs (AMD EPYC).", "r²SCAN relaxations from several starts, without symmetry, in our DFT code (64 atoms): 203 s on 16 vCPUs (Intel Xeon).", "r²SCAN search for lower electronic states in our DFT code (64 atoms): 46 s on 16 vCPUs (AMD EPYC).", "PBEsol stresses of the perfect crystal, for its volume, in our DFT code (1 atoms): 5 s on 8 vCPUs (AMD EPYC).", "PBEsol search for lower electronic states in our DFT code (64 atoms): 46 s on 16 vCPUs (AMD EPYC).", "RPBE stresses of the perfect crystal, for its volume, in our DFT code (1 atoms): 6 s on 8 vCPUs (AMD EPYC).", "RPBE search for lower electronic states in our DFT code (64 atoms): 54 s on 16 vCPUs (Intel Xeon 6975P-C).", "r²SCAN relaxation in our DFT code (216 atoms): 76 s on 16 vCPUs (Intel Xeon Platinum 8488C).", "r²SCAN residual resistivity in our DFT code, 3 runs (64 to 216 atoms): 21 to 167 s each on 16 vCPUs (AMD EPYC).", "PBEsol residual resistivity in our DFT code (216 atoms): 142 s on 16 vCPUs (AMD EPYC).", "RPBE residual resistivity in our DFT code (216 atoms): 277 s on 16 vCPUs (Intel Xeon Platinum 8488C).", "LAK stresses of the perfect crystal, for its volume, in our DFT code (1 atoms): 6 s on 8 vCPUs (AMD EPYC).", "LAK residual resistivity in our DFT code (216 atoms): 254 s on 16 vCPUs (Intel Xeon 6975P-C).", "r²SCAN single point on the perfect supercell in our DFT code, 2 runs (64 to 216 atoms): 6 to 13 s each on 16 vCPUs (AMD EPYC).", "PBEsol single point on the perfect supercell in our DFT code (216 atoms): 13 s on 16 vCPUs (AMD EPYC).", "RPBE single point on the perfect supercell in our DFT code (216 atoms): 14 s on 16 vCPUs (AMD EPYC).", "r²SCAN stresses of the perfect crystal, for its volume, in our DFT code (1 atoms): 4 s on 8 vCPUs (AMD EPYC)."]}